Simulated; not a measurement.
{"formula": "MnPdGe", "space_group": "P-62m", "property": "vacancy", "of": {"defect": "Pd vacancy", "charge": 0}, "method": {"name": "r²SCAN supercell, relaxed in a fixed cell", "program": "dft", "known_error": "In 25 pure metals the vacancy's energy was 0.3 eV from the measured one on average and up to 1.1 eV off; no alloy or metallic compound was checked, and of magnetic compounds only two oxides, whose O vacancies were 0.3 and 0.9 eV too high."}, "notes": ["It is in a ferromagnetic supercell of 54 atoms that repeats every 9.9 Å.", "In the compound the chemical potential of Pd is at most its element's, and wherever it is lower, the vacancy costs less by as much.", "The remaining notes are on the crystal's structure and ground state.", "r²SCAN can give a metal moments that are too large, or that the real one lacks, and can choose the wrong order.", "r²SCAN's large moments on Mn made several metals' volumes over 5% too large in our tests."], "values": {"formation_energy_with_its_atom_put_in_its_element_eV": 1.34, "the_same_with_no_atom_moved_eV": 1.68, "element_as": "fcc Pd (space group Fm-3m, ferromagnetic in r²SCAN, unlike the real metal; the moments lower that metal by about 10 meV per Pd atom)", "change_of_net_moment_muB": 1.1}, "structure": {"cell": {"a": 6.617, "c": 3.653}, "sites": [["Mn", "3f", 0.4112, 0, 0], ["Pd", "3g", 0.7396, 0, 0.5], ["Ge", "1a", 0, 0, 0], ["Ge", "2d", "1/3", "2/3", 0.5]], "relaxed_in": "r²SCAN", "starting_structure": "a measured one from the Crystallography Open Database"}, "ground_state": {"method": "r²SCAN", "program": "dft", "energy_above_hull_meV_per_atom": 0, "magnetic_order": "ferromagnetic"}, "notes_on_the_results": {"notes": ["Relaxing moves the nearest atoms: 4 Ge by 0.15 to 0.51 Å inwards; 2 Mn by 0.07 to 0.35 Å inwards. The distances that shorten by 0.4 Å or more, to under 3.6 Å, are 3 Pd–Pd from 3.65 to 3.09 Å, 1 Ge–Mn from 3.90 to 2.88 Å and 2 Ge–Ge from 4.23 to 3.58 Å.", "A learned potential (PET-OMat) gave DFT its first guess, and found no other low minimum by pushing the atoms around this vacancy. From the undistorted crystal, DFT reached the same energy."]}, "run_times": {"this_property": ["The learned potential PET-OMat, relaxations of a supercell with a vacancy (53 atoms, 1 defect position): 39 s on 16 vCPUs (Intel Xeon).", "r²SCAN relaxation in a fixed cell, 3 runs (3×3×3 k-mesh, spin-polarised): from 3.8 min (53 atoms, 9 steps) to 6.1 min (54 atoms, 6 steps) on 16 vCPUs, summing to 15 min.", "r²SCAN single point (9 atoms, 1,050 k-points, spin-polarised): 84 s on 16 vCPUs (AMD EPYC).", "r²SCAN single point (9 atoms, 162 k-points, spin-polarised): 16 s on 4 vCPUs (AMD EPYC).", "r²SCAN single point (53 atoms, 3×3×3 k-mesh, spin-polarised): 3.3 min on 4 vCPUs (AMD EPYC 9R45).", "r²SCAN single point (53 atoms, 175 k-points, spin-polarised): 12 min on 16 vCPUs (Intel Xeon).", "Together these used 8.0 vCPU-hours.", "Its runs, timed or not, include those on the perfect crystal, but not any shared ones behind its element's energy."]}}